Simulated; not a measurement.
{"formula": "ZrAu3Al2", "space_group": "P6_3/mmc", "property": "plasma frequency and Fermi velocity", "method": {"name": "r²SCAN", "program": "The DFT code and BoltzTraP2 26.3.1", "known_error": "In our tests on 28 metals, its plasma frequencies missed the measured ones by 13% in the median and were mostly too high, most of all in the magnets Fe and FeSn, at 1.7 and 2.6 times the measured."}, "notes": ["BoltzTraP2 interpolated the bands from 3410 irreducible k-points. The sums over the Fermi surface are at 300 K, without spin–orbit coupling. The plasma frequency is Drude's, unscreened. All electrons are taken to have one mean free path λ, which isn't calculated. Correlations that make electrons heavier are left out."], "structure": {"cell": {"a": 4.422, "c": 12.433}, "sites": [["Zr", "2b", 0, 0, 0.25], ["Au", "2a", 0, 0, 0], ["Au", "4f", "1/3", "2/3", 0.1344], ["Al", "4f", "1/3", "2/3", 0.5905]], "relaxed_in": "r²SCAN", "starting_structure": "a calculated one from the Alexandria database"}, "values": {"plasma_frequency_eV": 3.71, "rms_fermi_velocity_1e5_m_per_s": 4.48, "resistivity_times_mean_free_path_1e-16_ohm_m2": 18.0, "lowest_plasma_frequency_eV": 2.93, "highest_plasma_frequency_eV": 4.04, "resistivity_times_mean_free_path_along_best_axis_1e-16_ohm_m2": 15.5, "resistivity_times_mean_free_path_along_worst_axis_1e-16_ohm_m2": 26.9}, "ground_state": {"method": "r²SCAN", "program": "dft", "energy_above_hull_meV_per_atom": 49, "magnetic_order": "none"}, "notes_on_the_results": {"notes": ["The plasma frequency is 4.04 eV in the ab plane and 2.93 along c, with a root mean square of 3.71. On their own k-mesh, these sums have 0.46 states per eV and atom at the Fermi level.", "The resistivity times λ is 15.5 × 10⁻¹⁶ Ω m² in the ab plane and 26.9 along c, with a harmonic mean of 18.0."]}, "run_times": {"this_property": ["r²SCAN single point with band energies (12 atoms, 324 k-points, bands at 48 k-points): 17 s on 4 vCPUs (AMD EPYC).", "r²SCAN single point with band energies, 14 runs (12 atoms, 324 k-points): from 9 s (bands at 108 k-points) to 29 s (bands at 852 k-points) on 16 vCPUs (AMD EPYC), summing to 4.5 min.", "BoltzTraP2, band interpolation and Boltzmann transport, 5 runs (12 atoms, 10 bands): from 7 s (48 irreducible k-points) to 29 s (1,288 irreducible k-points) on 4 vCPUs (AMD EPYC), summing to 64 s.", "BoltzTraP2, band interpolation and Boltzmann transport (12 atoms, 10 bands, 3,410 irreducible k-points): 75 s on 32 vCPUs (AMD EPYC).", "Together these used 1.9 vCPU-hours."]}}